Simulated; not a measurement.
{"formula": "Na2S2", "space_group": "P6_3/mmc", "property": "the cohesive energy, and the share of it that comes from correlation", "method": {"name": "AFQMC on cohesion, starting from the crystal as relaxed in r²SCAN", "program": "Our DFT code; VASP 6.6.1", "as_run": ["Our DFT code calculated the energy by auxiliary-field quantum Monte Carlo (AFQMC) for the structure that r²SCAN relaxed, in a supercell of 8 atoms at one k-point, with a basis made from PBEsol's orbitals. VASP carried it to the infinite crystal by the random-phase approximation (RPA) on Hartree–Fock orbitals."], "by_quantity": ["cohesive energy: AFQMC"], "in_general": "Auxiliary-field quantum Monte Carlo (AFQMC), without a constraint, in a supercell of up to 168 electrons, carried to the infinite crystal by Hartree–Fock and the random-phase approximation (RPA). It leaves out vibrations and spin–orbit coupling. Our DFT code does the random walk, with harder atomic datasets than a ground state's, at their own cutoff. VASP gives Hartree–Fock and the RPA. Our own scripts choose the supercells, extrapolate in the basis and the k-mesh, and add the parts.", "caveats": ["The error is judged from tests against measurements, the walk's noise and the supercell's shape.", "This is β-Na₂S₂, one of its two hexagonal forms."]}, "notes": ["Our DFT code calculated the energy by auxiliary-field quantum Monte Carlo (AFQMC) for the structure that r²SCAN relaxed, in a supercell of 8 atoms at one k-point, with a basis made from PBEsol's orbitals. VASP carried it to the infinite crystal by the random-phase approximation (RPA) on Hartree–Fock orbitals.", "The error is judged from tests against measurements, the walk's noise and the supercell's shape. Much of it cancels between two forms of one formula, whose corrections have differed by about 0.02 eV per atom in our runs. The walk had 169 orbitals, and was carried to a complete basis by walking with more for each electron in the same cell. The last part of that way is by a rule that we fitted on smaller crystals and free atoms. It adds 0.33 eV per atom to the crystal's energy, which the free atoms' calculated part largely cancels."], "caution": "Some of these results are doubtful; see the notes after them.", "values": {"cohesive_energy_by_AFQMC_in_eV_per_atom": 3.08, "correction_by_AFQMC_to_the_cohesive_energy_in_eV_per_atom": 0.06, "share_of_the_cohesive_energy_that_comes_from_correlation_in_%": 39}, "structure": {"cell": {"a": 4.457, "c": 10.214}, "sites": [["Na", "2a", 0, 0, 0], ["Na", "2c", "1/3", "2/3", 0.25], ["S", "4f", "1/3", "2/3", 0.6443]], "relaxed_in": "r²SCAN", "starting_structure": "a calculated one from the Materials Project"}, "notes_on_the_results": {"notes": ["Cohesive energy by AFQMC: 3.08 ± 0.11 eV per atom, from free atoms that are calculated in the same way, without zero-point motion.", "r²SCAN itself gives 3.02 eV per atom, so the correction by AFQMC is 0.06 ± 0.11.", "That correction is no more than its error, so it doesn't settle whether the two methods disagree.", "On the same structure, Hartree–Fock gives 1.90 eV per atom, and with the RPA's correlation on its orbitals it gives 2.83. The walk adds 0.25 to that, since the RPA overstates the free atoms' correlation more than the crystal's. So correlation gives 39 ± 2% of the cohesive energy."], "on_the_method": {"uncertainty_of_the_calculation": {"cohesive energy": "0.11 eV per atom"}}}, "run_times": {"this_calculation": ["Our DFT code, PBEsol ground state (8 atoms, 32 k-points): 4 s on 4 vCPUs (Intel Xeon).", "Our DFT code, free-projection AFQMC energy with its PBEsol orbitals, 2 runs (8 atoms, 1 k-point, 52 correlated electrons): 7.1 min (169 orbitals, statistical error of 0.6 meV per atom) and 32 min (312 orbitals, statistical error of 1.0 meV per atom) on 32 vCPUs (Intel Xeon)."]}}